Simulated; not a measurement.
{"formula": "La2PdAl10", "space_group": "I4/mmm", "property": "relaxed structure and formation energy", "method": {"name": "r²SCAN", "program": "dft", "known_error": "On alloys and other crystals with few anions or none in our tests, it missed measured formation enthalpies by 0.05 eV per atom and volumes by 1.5% on average. Its competing phases and elements may have used one too. Put on one zero, their energies agreed within 0.13 meV per atom in nine of ten, but about one magnetic run in fifty ended in another state."}, "notes": ["A learned potential took the relaxation's first steps, and DFT finished it. No distortion of lower symmetry was looked for, except any that an order of spins or orbitals brings, so the crystal may be unstable against one.", "The hull is built from a list of measured and predicted phases of these elements, in the same method. Most of those were relaxed by a learned potential and then loosely by DFT, which in a few left the potential's cell as it was.", "In our tests the cohesive energies of 22 transition metals missed by 0.4 eV per atom on average, and a compound carries its elements' errors in proportion.", "The states at the Fermi level are averaged over about 0.1 eV.", "A label such as Al1 counts that element's sites, in the structure's order.", "The formation energy is relative to double hcp La, fcc Pd (ferromagnetic in r²SCAN, unlike the real metal; the moments lower that metal by about 10 meV per Pd atom) and fcc Al.", "Our list of phases has no other structure of this formula, so none was compared."], "structure": {"cell": {"a": 4.374, "c": 27.466}, "sites": [["La", "4e", 0, 0, 0.1462], ["Pd", "2a", 0, 0, 0], ["Al", "4d", 0, 0.5, 0.25], ["Al", "4e", 0, 0, 0.3037], ["Al", "4e", 0, 0, 0.3954], ["Al", "8g", 0, 0.5, 0.0496]], "relaxed_in": "r²SCAN", "before_relaxation": {"source": "a guess, made by putting other elements into another crystal's structure, and relaxing or resizing it with learned potentials", "space_group": "I4/mmm", "cell": {"a": 4.354, "c": 27.524}, "sites": [["La", "4e", 0, 0, 0.1478], ["Pd", "2a", 0, 0, 0], ["Al", "4d", 0, 0.5, 0.25], ["Al", "4e", 0, 0, 0.3035], ["Al", "4e", 0, 0, 0.3945], ["Al", "8g", 0, 0.5, 0.05]]}}, "values": {"formation_energy_eV_per_atom": -0.484, "energy_above_hull_meV_per_atom": 0, "cohesive_energy_eV_per_atom": 4.17, "band_gap_eV": 0.0, "states_at_fermi_level_per_eV_per_atom": 0.25, "unenhanced_sommerfeld_coefficient_mJ_per_K2_per_mol_of_atoms": 0.58, "density_g_per_cm3": 4.13, "volume_Å3_per_atom": 20.21, "magnetic_order": "none", "dimensions_of_bonding": 3, "is_polar": false, "nearest_neighbours_Å": {"Al–Al": 2.52, "Pd–Al": 2.58, "La–Al": 3.3}, "neighbours": {"La": "16 Al at 3.30 to 3.59 Å", "Pd": "8 Al at 2.58 Å [cube]", "Al1": "8 Al (4 at 2.64 and 4 at 3.09 Å) and 4 La at 3.59 Å [distorted cuboctahedron]", "Al2": "5 Al (1 at 2.52 and 4 at 2.64 Å) and 4 La at 3.39 Å", "Al3": "5 Al (1 at 2.52 and 4 at 2.66 Å) and 4 La at 3.30 Å", "Al4": "2 Pd at 2.58 Å, 7 Al (2 at 2.66, 1 at 2.72 and 4 at 3.09 Å) and 2 La at 3.44 Å"}, "lowest_mixture_of_other_formulas": [{"formula": "LaPdAl6", "space_group": "P4/mmm", "share_of_atoms": 0.615, "formation_energy_eV_per_atom": -0.542, "structure_is_by_analogy": true}, {"formula": "La3Al11", "space_group": "Immm", "share_of_atoms": 0.359, "formation_energy_eV_per_atom": -0.414, "structure_is_from": "the Materials Project"}, {"formula": "Al", "share_of_atoms": 0.026}], "energy_above_that_mixture_meV_per_atom": -2}, "notes_on_the_results": {"notes": ["The relaxed crystal is itself among the listed phases, one built by analogy with a form of Ce₂PdGa₁₀.", "No lower state came from starting with parallel or opposed spins."]}, "run_times": {"relaxation_and_ground_state": ["The learned potential PET-MAD, first guess at the structure, which DFT may not use (13 atoms): 28 s on 4 vCPUs (AMD EPYC).", "r²SCAN single point, 7 runs (13 atoms): from 8 s (200 k-points, light settings) to 24 s (128 k-points, spin-polarised, light settings) on 4 vCPUs (AMD EPYC), summing to 95 s.", "r²SCAN single point, 4 runs (26 atoms, spin-polarised, light settings): from 13 s (64 k-points) to 19 s (100 k-points) on 16 vCPUs (AMD EPYC), summing to 62 s.", "r²SCAN relaxation (13 atoms, 144 k-points, 5 steps): 11 s on 16 vCPUs (AMD EPYC).", "r²SCAN single point with band energies (13 atoms, 243 k-points, bands at 127 k-points): 10 s on 16 vCPUs (AMD EPYC).", "Together these used 30 vCPU-minutes."]}}